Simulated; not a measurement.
{"formula": "TlBa2YO5", "space_group": "Cmc2_1", "property": "effective masses", "method": {"name": "r²SCAN without spin–orbit coupling or phonons, as the bare bands' conductivity masses, averaged over each edge's carriers at 300 K", "program": "The DFT code and BoltzTraP2 26.3.1", "known_error": "We have no test on bands as narrow as its holes', whose masses depend strongly on the functional, and whose real carriers often hop as small polarons, while in our tests the electrons' masses of 12 semiconductors were 8% off HSE06's."}, "notes": ["A carrier's mass is the harmonic mean over directions.", "The distance to the next band is the least at one k-point, among the states within 0.1 eV of the edge.", "A density-of-states mass gives the effective density of states at 300 K, and can lie under the conductivity mass where a band isn't parabolic.", "The remaining notes are on the crystal's structure and ground state.", "The gap in r²SCAN is typically 20 to 30% too narrow, by our tests."], "structure": {"cell": {"a": 3.582, "b": 14.831, "c": 11.49}, "sites": [["Tl", "4a", 0, 0.0209, 0], ["Ba", "4a", 0, 0.3601, 0.1741], ["Ba", "4a", 0, 0.3893, 0.7688], ["Y", "4a", 0, 0.2824, 0.4543], ["O", "4a", 0, 0.0061, 0.6812], ["O", "4a", 0, 0.1327, 0.4639], ["O", "4a", 0, 0.189, 0.0786], ["O", "4a", 0, 0.2202, 0.8257], ["O", "4a", 0, 0.4395, 0.4065]], "relaxed_in": "r²SCAN", "starting_structure": "a calculated one from the Alexandria database"}, "values": {"electron_mass_mₑ": 0.41, "electron_masses_by_direction_mₑ": {"along b": 0.37, "along a": 0.41, "along c": 0.45}, "electron_density_of_states_mass_mₑ": 0.39, "effective_density_of_conduction_states_at_300_K_per_cm3": 6.2e+18, "conduction_bottom_at": "Γ", "distance_to_the_next_conduction_band_eV": 0.87, "hole_mass_mₑ": 5.4, "hole_masses_by_direction_mₑ": {"along c": 3.5, "along a": 5.0, "along b": 14}, "hole_density_of_states_mass_mₑ": 4.6, "effective_density_of_valence_states_at_300_K_per_cm3": 2.5e+20, "valence_top_at": "Γ", "distance_to_the_next_valence_band_eV": 0.0}, "ground_state": {"method": "r²SCAN", "program": "dft", "energy_above_hull_meV_per_atom": 27, "magnetic_order": "none"}, "run_times": {"this_property": ["r²SCAN single point with band energies, 6 runs (18 atoms, 40 k-points): from 6 s (bands at 35 k-points) to 80 s (bands at 320 k-points) on 16 vCPUs, summing to 3.2 min.", "BoltzTraP2, band interpolation and Boltzmann transport (18 atoms, 8 bands, 461 irreducible k-points): 19 s on 4 vCPUs (AMD EPYC).", "Together these used 52 vCPU-minutes."]}}